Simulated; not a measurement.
{"formula": "AgCrO2", "space_group": "R-3m", "property": "electric field gradients and quadrupole couplings", "method": {"name": "r²SCAN+U (U = 1 eV on Cr)", "program": "dft", "known_error": "In our tests on 74 crystals, none a known magnet or with a U, 83 quadrupole couplings lay typically 10% from the measured ones, but small ones can be far off, and in four salts with nearly degenerate d orbitals Fe's Mössbauer splittings were mostly 1.6 to 3 times too large."}, "notes": ["The gradients are for atoms at rest. Vzz is the tensor's principal value of largest size. A coupling is the size of eQVzz/h, for the isotope's tabulated quadrupole moment Q (Stone, IAEA, INDC(NDS)-0833, 2021).", "The gradients are those of the magnetic state, whose order, uneven filling of the orbitals or slight distortion can give a site a gradient or an asymmetry that the structure's symmetry forbids. Where it makes a site's atoms differ, the largest is given. An NQR line leaves out the hyperfine field of that order, which would split it.", "The remaining notes are on the crystal's structure and ground state.", "In our tests on oxides, the gap in r²SCAN with a U missed measured ones by 0.5 eV on average, and was about as often too wide as too narrow.", "r²SCAN+U can choose the wrong magnetic order, or give one to a crystal that really has none."], "values": {"sites": {"Ag": {"Vzz_1e21_V_per_m2": -17.4, "asymmetry": 0.0}, "Cr": {"Vzz_1e21_V_per_m2": 2.2, "asymmetry": 0.0, "isotope": "53Cr", "quadrupole_coupling_size_MHz": 7.97, "highest_NQR_line_MHz": 3.98}, "O": {"Vzz_1e21_V_per_m2": 3.65, "asymmetry": 0.0, "Vzz_axis": "along c (towards a neighbouring Ag)", "isotope": "17O", "quadrupole_coupling_size_MHz": 2.26, "highest_NQR_line_MHz": 0.678}}}, "structure": {"cell": {"a": 2.996, "c": 18.548}, "sites": [["Ag", "3a", 0, 0, 0], ["Cr", "3b", 0, 0, 0.5], ["O", "6c", 0, 0, 0.1131]], "relaxed_in": "r²SCAN+U (U = 1 eV on Cr)", "starting_structure": "a measured one from the Crystallography Open Database"}, "ground_state": {"method": "r²SCAN+U", "program": "dft", "energy_above_hull_meV_per_atom": 0, "magnetic_order": "antiferromagnetic"}, "notes_on_the_results": {"notes": ["By Löwdin's projections, O's p orbital along the axis of Vzz holds 1.65 electrons, and the two across it 1.71 each on average. These counts move charge from anions to cations, so they compare only between sites with like neighbours, and to about 0.03 electron. In our tests an imbalance of under 0.2 electron followed the gradient poorly."]}, "run_times": {"this_property": ["r²SCAN+U single point with electric field gradients (8 atoms, 512 k-points, spin-polarised): 13 s on 4 vCPUs (AMD EPYC).", "r²SCAN+U single point (8 atoms, 512 k-points, spin-polarised): 17 s on 4 vCPUs (AMD EPYC).", "Together these used 2.0 vCPU-minutes."]}}